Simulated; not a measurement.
{"formula": "C9H20N4", "space_group": "Cmc2_1", "property": "relaxed structure and formation energy", "method": {"name": "r²SCAN+rVV10", "program": "dft", "known_error": "On molecular and organic crystals with hydrogen in our tests, none with a Hubbard U, it put 14 formation energies 0.1 eV per atom below their measured enthalpies, and made volumes 5% too small, on average. Its competing phases and elements may have used any of our builds. Put on one zero, their energies agreed within 0.13 meV per atom in nine of ten, but about one magnetic run in fifty ended in another state."}, "notes": ["The hull is built from a list of measured and predicted phases of these elements, in the same method. Most of those were relaxed by a learned potential and then loosely by DFT, which in a few left the potential's cell as it was.", "The formation energy leaves out zero-point energy, which matters with so much hydrogen, and in our tests those of compounds rich in N–H bonds lay 0.06 to 0.19 eV per atom below their measured enthalpies.", "The cohesive energy is relative to free atoms, and not to free molecules.", "An organic compound can lie far above the hull and still keep, since its bonds change only over high barriers.", "The groups are judged by their atoms' distances, and leave out bonds to metals.", "A label such as C1 counts that element's sites, in the structure's order.", "The formation energy is relative to graphite, H₂ molecules and N₂ molecules.", "Our list of phases has no other structure of this formula, so none was compared.", "r²SCAN makes azides too stable beside N₂. In our tests without dispersion, 11 metal azides all came out below their measured formation enthalpies (Gray and Waddington, 1956, Proc. R. Soc. Lond. A 235, 106), by 0.5 to 1.1 eV for each N₃ group. So an azide can seem stable though the real one would release energy by giving off N₂.", "In a crystal of molecules, the gap in r²SCAN+rVV10 was typically 35 to 45% narrower than by G₀W₀ in our tests."], "values": {"formation_energy_eV_per_atom": -0.125, "energy_above_hull_meV_per_atom": 129, "cohesive_energy_eV_per_atom": 4.22, "band_gap_eV": 5.14, "gap_is_direct": true, "least_direct_gap_eV": 5.14, "density_g_per_cm3": 1.2, "volume_Å3_per_atom": 7.73, "magnetic_order": "none", "covalent_groups_of_non_metals_per_formula_unit": {"C9H20N": 1, "N3": 1}, "dimensions_of_bonding": 0, "is_polar": true, "nearest_neighbours_Å": {"H–N": 1.04, "C–H": 1.09, "N–N": 1.18, "C–N": 1.52}, "neighbours": {"C1 and C2": "2 H at 1.09 to 1.10 Å (106 to 107° apart) and 2 C at 1.53 Å (C–C–C 110 to 113°)", "C3": "1 N at 1.52 Å and 3 C (1 at 1.52 and 2 at 1.53 Å)", "C4 and C5": "3 H at 1.09 Å and 1 C at 1.52 to 1.53 Å", "H1, H2, H5, H6, H7, H8, H9, H10, H11 and H12": "1 C at 1.09 to 1.10 Å", "H3 and H4": "1 N at 1.04 to 1.05 Å, facing 1 N at 1.78 to 1.88 Å (N–H···N 170 to 176°)", "N1 and N3": "1 N at 1.18 Å", "N2": "2 N at 1.18 Å (179° apart)", "N4": "2 H at 1.04 and 1.05 Å (108° apart) and 2 C at 1.52 Å (C–N–C 120°)"}, "lowest_mixture_of_other_formulas": [{"formula": "NH3", "space_group": "P2_13", "share_of_atoms": 0.485, "formation_energy_eV_per_atom": -0.365, "structure_is_from": "the Materials Project"}, {"formula": "CH4", "space_group": "I-43m", "share_of_atoms": 0.303, "formation_energy_eV_per_atom": -0.258, "structure_is_from": "the Materials Project"}, {"formula": "C", "share_of_atoms": 0.212}], "energy_above_that_mixture_meV_per_atom": 129}, "measured": ["Measured at 200 K: a = 9.581 Å, b = 11.325 Å and c = 9.945 Å (Inorganic Chemistry, 2001; COD 4319423). The relaxed volume is 5.4% smaller. In the measured cell, the relaxed fractional coordinates put every atom but H within 0.09 Å of its measured place, and every H within 0.22 Å. A measured place of H is often rough, above all where it was found with X-rays, which hardly see H and put it too near the atom that it is bonded to.", "Measured: volume 8.17 Å³/atom (200 K, diffraction)."], "structure": {"cell": {"a": 9.436, "b": 11.067, "c": 9.773}, "sites": [["C", "4a", 0, 0.153, 0], ["C", "8b", 0.1324, 0.198, 0.0737], ["C", "8b", 0.1397, 0.3357, 0.0834], ["C", "8b", 0.1689, 0.3954, 0.9457], ["C", "8b", 0.2528, 0.3752, 0.1856], ["H", "4a", 0, 0.0541, -0.002], ["H", "4a", 0, 0.1824, 0.893], ["H", "4a", 0, 0.3505, 0.2456], ["H", "4a", 0, 0.4738, 0.144], ["H", "8b", 0.1062, 0.3594, 0.8617], ["H", "8b", 0.1338, 0.1612, 0.1778], ["H", "8b", 0.1514, 0.4928, 0.9514], ["H", "8b", 0.1436, 0.1549, 0.6498], ["H", "8b", 0.2289, 0.1669, 0.0232], ["H", "8b", 0.2336, 0.3355, 0.2861], ["H", "8b", 0.2195, 0.1199, 0.4212], ["H", "8b", 0.2458, 0.0264, 0.6951], ["N", "4a", 0, 0.2726, 0.4161], ["N", "4a", 0, 0.3201, 0.5238], ["N", "4a", 0, 0.3655, 0.6326], ["N", "4a", 0, 0.379, 0.1439]], "relaxed_in": "r²SCAN+rVV10", "before_relaxation": {"source": "a measured one from the Crystallography Open Database", "space_group": "Cmc2_1", "cell": {"a": 9.581, "b": 11.325, "c": 9.945}, "sites": [["C", "4a", 0, 0.1565, 0], ["C", "8b", 0.1299, 0.2003, 0.072], ["C", "8b", 0.1381, 0.3353, 0.0805], ["C", "8b", 0.1679, 0.3929, 0.9451], ["C", "8b", 0.2496, 0.374, 0.181], ["H", "4a", 0, 0.071, 0.0024], ["H", "4a", 0, 0.1828, 0.9034], ["H", "4a", 0, 0.3561, 0.2224], ["H", "4a", 0, 0.4574, 0.1394], ["H", "8b", 0.1115, 0.3627, 0.8734], ["H", "8b", 0.1283, 0.165, 0.1604], ["H", "8b", 0.1546, 0.4793, 0.9508], ["H", "8b", 0.165, 0.1573, 0.6491], ["H", "8b", 0.2135, 0.1728, 0.0256], ["H", "8b", 0.2296, 0.3403, 0.2689], ["H", "8b", 0.237, 0.1209, 0.4288], ["H", "8b", 0.2449, 0.0389, 0.6849], ["N", "4a", 0, 0.2802, 0.413], ["N", "4a", 0, 0.3253, 0.5194], ["N", "4a", 0, 0.3686, 0.627], ["N", "4a", 0, 0.3786, 0.139]]}}, "notes_on_the_results": {"notes": ["DFT reaches this structure both by itself and after a learned potential has taken the relaxation's first steps. No distortion of lower symmetry was looked for, except any that an order of spins or orbitals brings, so the crystal may be unstable against one.", "Its volume ends 5% smaller than in the measured structure from which it began. The calculation leaves out thermal and zero-point expansion.", "The strongest bonds, judged by their lengths, form separate C₉H₂₀N and N₃ groups, and the shortest contact between those is H–N at 1.78 Å. Between atoms other than H it is N–N at 2.83 Å.", "No moments survive from a start with parallel spins.", "The band gap is direct, at a point near k = (0, 0.22, 0). The valence bands are as high at Γ, to within 0.01 eV. Here k is in the reciprocal axes of the conventional cell."]}, "run_times": {"relaxation_and_ground_state": ["The learned potential PET-MAD, first guess at the structure, which DFT may not use (66 atoms): 47 s on 4 vCPUs (AMD EPYC).", "r²SCAN+rVV10 single point, 2 runs (66 atoms, 16 k-points, spin-polarised): 11 to 15 s each on 16 vCPUs (AMD EPYC).", "r²SCAN+rVV10 relaxation, 4 runs (66 atoms): from 15 s (16 k-points, 7 steps) to 24 s (16 k-points, 10 steps) on 16 vCPUs (AMD EPYC), summing to 78 s.", "r²SCAN+rVV10 single point with band energies, 2 runs (66 atoms, 24 k-points): 14 s (bands at 11 k-points) and 22 s (bands at 42 k-points) on 16 vCPUs (AMD EPYC).", "Together these used 40 vCPU-minutes."]}}